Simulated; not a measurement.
{"formula": "Ba2Mg3F10", "space_group": "C2/m", "property": "orbital make-up of the electronic states", "method": {"name": "r²SCAN, with Löwdin's projections of the states", "program": "our DFT code", "known_error": "In our tests on 61 crystals, our DFT code and VASP agreed within 0.05 eV on a centre and 1 point on a share nine times in ten, but another choice of orbitals often changes a share by 10 to 60% of itself, and typically moves a centre by 0.1 eV, or by 0.3 for an early metal's d and 0.7 for a metal's p."}, "notes": ["Our DFT code projects the states on free atoms' orbitals, made orthogonal by Löwdin's method, and our own script averages over energy, so counts and shares are approximate.", "A shell's centre is the mean energy of the middle 80% of its filled states, over all its element's atoms, and its marks are the means around their 10% and 90% points. Its count includes its share of the bonds, so a formally empty shell has one too.", "What a shell has below the lowest energy that is counted, as in the 2s bands of N, O and F, is left out, so its count can be short.", "Energies are from the valence-band top, and states are counted down to −12 eV, or −17 for Ba 5p. A shell may have gaps between its marks, so its centre is a mean and needn't be a level. Weight in a distant band can pull a mark far out, and the centre too.", "The shares of the highest filled and the lowest empty state are means over any states that are degenerate with them. Those within 0.3 eV can differ, since a flatter band nearby can outweigh that state.", "The empty d shell of Ba is projected on for the shares, and not for the counts.", "The d shell of Ba is wide enough to take in part of the neighbours' states, so its weight in the filled states can be too high.", "These states are calculated without spin–orbit coupling, which would split Ba 5p.", "The remaining notes are on the crystal's structure and ground state.", "The gap of a halide in r²SCAN is typically 25 to 35% too narrow, by our tests."], "caution": "Some of these results are doubtful; see the notes after them.", "values": {"filled_shells": {"Ba 5p": {"electrons_per_atom": 5.9, "centre_eV": -8.45, "lower_mark_eV": -8.6, "upper_mark_eV": -7.4}, "F 2p": {"electrons_per_atom": 5.8, "centre_eV": -1.35, "lower_mark_eV": -2.8, "upper_mark_eV": -0.3}}, "shares_within_0.3_eV_of_the_valence_band_top_percent": {"F 2p": 98, "Ba 5d": 1, "the rest": 2}, "shares_within_0.3_eV_of_the_conduction_band_bottom_percent": {"Ba 5d": 10, "F 2p": 2, "the rest": 88}, "shares_of_the_highest_filled_state_percent": {"F 2p": 98, "Ba 5d": 1, "the rest": 1}, "shares_of_the_lowest_empty_state_percent": {"Ba 5d": 6, "the rest": 93}}, "structure": {"cell": {"a": 18.487, "b": 5.931, "c": 7.783, "beta": 112}, "sites": [["Ba", "4i", 0.1143, 0, 0.7203], ["Ba", "4i", 0.2172, 0, 0.3154], ["Mg", "4g", 0, 0.2465, 0], ["Mg", "4i", 0.3227, 0, 0.984], ["Mg", "4i", 0.4262, 0, 0.5456], ["F", "4e", 0.25, 0.25, 0], ["F", "4h", 0, 0.2805, 0.5], ["F", "4i", 0.0168, 0, 0.1801], ["F", "4i", 0.2634, 0, 0.7195], ["F", "4i", 0.3664, 0, 0.2566], ["F", "4i", 0.4781, 0, 0.8179], ["F", "8j", 0.1107, 0.2473, 0.0263], ["F", "8j", 0.148, 0.262, 0.4736]], "relaxed_in": "r²SCAN", "starting_structure": "a calculated one from the Materials Project"}, "ground_state": {"method": "r²SCAN", "program": "our DFT code", "energy_above_hull_meV_per_atom": 0, "magnetic_order": "none"}, "notes_on_the_results": {"notes": ["The highest energy at which Ba 5p holds most of the states is −8.23 eV, and the next band begins 4.55 eV above that.", "The rest of the states lies in shells that aren't named, such as most elements' outer s, or in no orbital, as between the atoms. At the conduction-band bottom it is so large that the named shells are a poor description. Most metals' empty p shells aren't projected on, so their neighbours' counts and shares take in part of that weight."]}, "run_times": {"this_property": ["Our DFT code, r²SCAN single point with density of states, 2 runs (30 atoms, 100 k-points, 800-point k-mesh for the density of states): 81 to 92 s each on 16 vCPUs (AMD EPYC).", "Of these, the runs added for the analysis of the shells (methods run: r²SCAN) used 22 vCPU-minutes.", "Of these, the runs added for the analysis of the band edges (methods run: r²SCAN) used 25 vCPU-minutes.", "A calculation may also rest on runs that weren't added for it."]}}